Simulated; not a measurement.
{"formula": "Tl4NpS4", "space_group": "C2/m", "property": "refractive index and optical absorption", "method": {"name": "r²SCAN+rVV10 by independent particles, moved to HSE06's gap, without excitons, local fields, phonons or spin–orbit coupling", "program": "dft", "known_error": "We have no test on magnets, and in our tests on 54 other crystals with direct gaps over 1.2 eV, it missed the refractive index measured below the gap by 3% on average."}, "notes": ["Spin–orbit coupling, which is left out, splits a partly filled f shell, and may change the gap and this spectrum markedly.", "The onsets share the error of HSE06's gap. We have no test on such magnets, and in our tests on four magnetic dioxides of actinides HSE06 missed the measured gap by 0.3 eV on average.", "Coordinates of k are in the reciprocal axes of the conventional cell.", "The remaining notes are on the crystal's structure and ground state.", "A partly filled 5f shell has several states in r²SCAN, and a calculation can end in one that is up to 0.1 eV per atom above the lowest, with another gap and another ranking of the magnetic orders.", "The ground state's moments on neptunium are the spins alone, without the orbital moments that spin–orbit coupling brings. The real moments on neptunium, and their order, may be quite different, or they may vanish.", "r²SCAN puts the filled 5f levels of neptunium too high and the empty ones too low, so the real gap may be much wider than r²SCAN's.", "r²SCAN+rVV10 can choose the wrong magnetic order, or give one to a crystal that really has none."], "caution": "Some of these results are doubtful; see the notes after them.", "values": {"refractive_index_at_long_wavelengths": 2.8, "electronic_permittivity": 7.82, "refractive_index_at_589_nm": 3.19, "refractive_index_at_589_nm_by_polarisation": {"along b": 3.16, "at 22° from c": 3.19, "at 54° from a": 3.23}, "birefringence_at_long_wavelengths": 0.05, "birefringence_at_589_nm": 0.066, "abbe_number": null, "onset_of_direct_absorption_at_1_per_μm_eV": 2.12, "onset_above_band_gap_eV": 0.52, "onset_of_direct_absorption_at_10_per_μm_eV": 3.09, "direct_absorption_at_589_nm_per_μm": 0.66, "efficiency_of_an_ideal_solar_cell_0.5_μm_thick_by_direct_absorption_percent": 14.4}, "structure": {"cell": {"a": 13.829, "b": 4.074, "c": 10.367, "beta": 121.58}, "sites": [["Tl", "4i", 0.19, 0, 0.7629], ["Tl", "4i", 0.4181, 0, 0.6013], ["Np", "2a", 0, 0, 0], ["S", "4i", 0.1694, 0, 0.2889], ["S", "4i", 0.396, 0, 0.0574]], "relaxed_in": "r²SCAN+rVV10", "starting_structure": "a calculated one from the Alexandria database"}, "ground_state": {"method": "r²SCAN+rVV10", "program": "dft", "energy_above_hull_meV_per_atom": 0, "magnetic_order": "ferromagnetic", "kind_of_order_is_decided_in_this_method": false}, "notes_on_the_results": {"notes": ["Every transition is moved up by 0.88 eV, which makes the least direct gap 1.99 eV, as in HSE06. The band gap in HSE06 is 1.60 eV, and without phonons nothing is absorbed between the two.", "The transition across r²SCAN+rVV10's least direct gap, at the zone-boundary point k = (0.5, 0.5, −0.5), is forbidden or nearly so: its Kane energy 2|p|²/m is under 0.01 eV. The first transition at that point whose mean Kane energy is 1 eV or more lies 1.64 eV higher.", "The polarisations' onsets lie close together: their spread, from where one reaches 1 per μm to where all do, is 0.02 eV.", "Up to 9 eV, the mean ε₂, smoothed by 0.1 eV, has a peak of 15 at 5.0 eV.", "Light of 589 nm lies above the direct gap, so the index there is the real part of a complex one, which we haven't tested and which can change fast with the wavelength. The mean index rises by 0.1449 from 656 to 486 nm, for an Abbe number of 15.2, which doesn't count, since the crystal absorbs at or near those wavelengths.", "Sunlight (AM1.5G) offers 25.6 mA/cm² above the band gap of 1.60 eV, of which a film 500 nm thick on a mirror, with no reflection at its front, absorbs 12.2 by direct transitions. With only the radiative loss of a perfect absorber with that gap, a film's efficiency would be 14.4%. With so indirect a gap a real film also absorbs with a phonon's help, as silicon does, and could be far more efficient.", "In a magnet one shift for all transitions is crude, and those within an ion's own shell, which colour many such crystals, are missing. Local fields would lower the index and the absorption most for light polarised perpendicular to its layers. In our tests on four layered semiconductors, that index less the one within the layers was 0.2 to 0.6 too high, so a large birefringence may be half the real one, and a small one many times too small or of the wrong sign. With Tl and Np, spin–orbit coupling could lower the edge by anything from almost nothing to about 1.2 eV, and no value from this spectrum is corrected for that. If p, d or f levels of Tl and Np form a band edge, spin–orbit coupling mixes them, which can brighten a weak or forbidden transition, though not one that parity forbids. r²SCAN+rVV10 misplaces the f levels of Np, so the transitions from or to them are unreliable.", "The remaining notes are on the crystal's structure and ground state.", "The magnetic order is undecided, since the lowest states are too close to rank with confidence.", "The gap depends on the order: in r²SCAN+rVV10 and on the same k-points, another state, with opposed spins and no net moment, has a gap that is 0.05 eV wider."]}, "run_times": {"this_property": ["HSE06 single point with band energies, with its SCF unconverged (9 atoms, 30 k-points, bands at 7 k-points, spin-polarised): 37 s on 16 vCPUs (Intel Xeon).", "HSE06 single point with band energies, 2 runs (9 atoms, 30 k-points, bands at 7 k-points, spin-polarised): 2.7 to 4.7 min each on 16 vCPUs.", "PBEsol+U single point, 2 runs (9 atoms, 16 k-points, spin-polarised): 9 to 21 s each on 4 vCPUs (Intel Xeon).", "PBEsol+U search for the lowest filling of the orbitals (9 atoms, 16 k-points, spin-polarised, light settings): 2.2 min on 4 vCPUs (Intel Xeon).", "r²SCAN+rVV10 single point with independent-particle optics, 2 runs (9 atoms, 192 k-points, spin-polarised): 45 s (1 k-point for the optics, 27 empty bands) and 3.9 min (57 empty bands, k·p interpolation between the k-points) on 16 vCPUs (AMD EPYC).", "Together these used 3.5 vCPU-hours."]}}